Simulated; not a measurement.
{"formula": "BaAg2BiF8", "space_group": "Pmn2_1", "property": "Bader charges", "method": {"name": "r²SCAN, with Bader's analysis of the density", "program": "our DFT code", "known_error": "In our tests on over 100 crystals, our DFT code's and VASP's mean charges of an element differed by 0.01 e in the median, and by about 0.3 e at most, in perchlorates, where our DFT code's match a calculation with all the electrons."}, "notes": ["Sites are numbered by element in the order of the structure's list, and are given only where an element's atoms differ by 0.05 e or more.", "A Bader charge is not an oxidation state: in a salt it's usually smaller, and in an alloy it also counts how the atoms share the space.", "Our own script averages the atoms' charges, and gives any maximum of the density on a bond between two like atoms of a non-metal or metalloid to those atoms.", "Electrons between the atoms, as in an electride, count as an atom's unless the density has a maximum there.", "The values leave out spin–orbit coupling.", "The remaining notes are on the crystal's structure and ground state.", "Without a U, r²SCAN can turn an insulating oxide or halide with moments into a metal.", "r²SCAN can give a metal moments that are too large, or that the real one lacks, and can choose the wrong order."], "structure": {"cell": {"a": 5.746, "b": 5.702, "c": 11.814}, "sites": [["Ag", "2a", 0, 0.2112, 0], ["Ag", "2a", 0, 0.7173, 0.2523], ["Ba", "2a", 0, 0.2937, 0.5006], ["Bi", "2a", 0, 0.7914, 0.7497], ["F", "4b", 0.2319, 0.9882, 0.8848], ["F", "4b", 0.2403, 0.5029, 0.8418], ["F", "4b", 0.2415, 0.6053, 0.6138], ["F", "4b", 0.2422, 0.0715, 0.6586]], "relaxed_in": "r²SCAN", "starting_structure": "a calculated one from the Alexandria database"}, "values": {"mean_charges_e": {"Ag": 1.05, "Ba": 1.73, "Bi": 2.27, "F": -0.76}, "charges_of_unlike_sites_e": {"Ag1": 0.98, "Ag2": 1.12}, "mean_basin_volumes_Å3": {"Ag": 18.1, "Ba": 23.5, "Bi": 16.7, "F": 14.4}}, "ground_state": {"method": "r²SCAN", "program": "our DFT code", "energy_above_hull_meV_per_atom": 56, "magnetic_order": "ferromagnetic"}, "notes_on_the_results": {"notes": ["The remaining notes are on the crystal's structure and ground state.", "The crystal's relaxation began in space group I-4m2 with 12 atoms in the primitive cell, and didn't keep that symmetry.", "The ground state's Fermi level lies about 0.2 eV above a gap of about 0.3 eV, with 2 electrons between them for every 24 atoms, and about 0.1 eV below a gap of about 3.6 eV, with 2 holes between them for every 24 atoms."]}, "run_times": {"this_property": ["Our DFT code, r²SCAN single point with Bader charges (48 atoms, 108 k-points, spin-polarised): 4.2 min on 16 vCPUs (AMD EPYC)."]}}